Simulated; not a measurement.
{"formula": "P2TeS6", "space_group": "R3", "property": "point defect", "of": {"defect": "P vacancy", "site": ["P", "3a", 0, 0, 0]}, "method": {"name": "HSE06 supercell at one k-point, with the atoms held where r²SCAN+rVV10 left them after a search in PBEsol, and corrected for its size", "program": "VASP 6.6.1, with our DFT code for the band gap and the permittivities, and pydefect 0.10.1 for the correction"}, "notes": ["Charges from +3 to −3 were calculated, in a supercell of 54 atoms whose images lie 11.4 Å apart. There, at one mean-value k-point, away from Γ, VASP relaxed 48 defect structures with PBEsol, and then, with r²SCAN+rVV10, the best at each charge that the defect held. A relaxation stops, often at its first step in the second functional, once it is predicted to gain under 4 meV more in the first or 8 meV in the second, and that gain is counted. One that runs out of steps may have up to 50 meV left. The size correction (after Kumagai and Oba) uses a static permittivity of 6 to 32 by axis. Of two sites it is on the one that is lowest at a charge of −3, by 0.00 eV in PBEsol. Its other charges were started only there, and on another site its levels may differ.", "Only the nearest neighbours are listed, so longer bonds may be left out.", "The remaining notes are on the crystal's structure and ground state.", "The gap in r²SCAN+rVV10 is typically 20 to 30% too narrow, by our tests.", "With spin–orbit coupling a gap in r²SCAN+rVV10 is usually too narrow, so it needn't be nearer the real one than the gap without."], "caution": "Some of these results are doubtful; see the notes after them.", "values": {"host_band_gap_eV": 1.99, "stable_charges": null, "transition_levels": [{"charges": "+3/+1", "above_valence_band_eV": null, "below_conduction_band_eV": null}, {"charges": "+1/-3", "above_valence_band_eV": null, "below_conduction_band_eV": null}]}, "structure": {"cell": {"a": 6.141, "c": 19.541}, "sites": [["P", "3a", 0, 0, 0], ["P", "3a", 0, 0, 0.1136], ["Te", "3a", 0, 0, 0.3896], ["S", "9b", 0, 0.6828, 0.1427], ["S", "9b", -0.0084, 0.3126, 0.9712]], "relaxed_in": "r²SCAN+rVV10", "starting_structure": "a guess, made by putting other elements into another crystal's structure, and relaxing or resizing it with learned potentials"}, "ground_state": {"method": "r²SCAN+rVV10", "program": "our DFT code", "energy_above_hull_meV_per_atom": 0, "magnetic_order": "none"}, "notes_on_the_results": {"notes": ["VASP then ran HSE06 on six of the defect's structures and on the perfect cell, with the atoms held. Those are the states that were stable in r²SCAN or might become so, and the hybrid hasn't tested any other charge. The valence-band top is the perfect cell's highest level, moved by r²SCAN's step from its k-point to the true top, and the gap of 2.0 eV is HSE06's by our DFT code. These values leave out spin–orbit coupling, which narrows the ground state's gap by 0.17 eV.", "As the Fermi level rises through the gap, the defect's charge seems to go from +3 to +1, then −3. (+3/+1) isn't settled, and came out 0.19 eV above the valence-band top and 1.80 eV below the conduction-band bottom. It takes more than one electron at once, but there the charge +2 lies 0.02 eV higher, so near that a negative U isn't shown. (+1/−3) isn't settled: at a charge of −2, the search for a trapped hole found only one that has at most a quarter of its orbital on any one atom, and whose depth this method can't give. Whatever that state's energy, the charges −1 and −3 cross 0.95 eV above the valence-band top and 1.04 eV below the conduction-band bottom. The charge of +1 may not be stable at all, since the state at a charge of −2 may lie lower.", "Counting from the valence-band top, the study from r²SCAN+rVV10's energies, in the same gap, has (+3/+1) at 0.00 eV; (+1/−3) unsettled at 0.96 eV. Not all of that study's levels are settled.", "At a charge of −3, one P atom nearby moves 1.1 Å, to lie between two empty sites, and then has 6 S at 2.24 Å. At a charge of +1, one S atom nearby moves 1.9 Å, and then has 2 S at 2.01 to 2.06 Å, while one other S atom moves 1.2 Å towards the site, and 4 atoms have between them formed 2 S–S bonds of 2.01 to 2.06 Å and 1 P–S bond of 2.16 Å. At a charge of +3, one S atom nearby moves 1.6 Å towards the site, and then has 1 S at 2.01 Å and 1 P at 2.23 Å, while 2 other S atoms move 1.1 to 1.4 Å, and 5 atoms have between them formed 3 S–S bonds of 2.01 to 2.11 Å and 1 P–S bond of 2.23 Å.", "At the higher charges, the vacancy's holes can bond the anions around it in many ways. So further starting structures brought those anions together, or moved one towards the empty site. The most promising new structures, if any, were also relaxed in r²SCAN+rVV10, and count where it finds them clearly lower. A still lower one isn't ruled out. That near the valence-band top, and at so high a charge, (+3/+1) may not lie in the gap at all, given the error of the correction for the cell's size.", "These further numbers aren't settled. By HSE06's own states, at +3, +2, +1, 0, −1 and −3, (+1/−3) lies 0.94 eV below the conduction-band bottom."], "on_the_method": {"known_error": "This sort of defect wasn't checked systematically, but donors' levels deeper than 0.1 eV were 0.3 eV from measured ones on average, and anion vacancies' 0.5 eV."}}, "run_times": {"this_property": ["Our DFT code, r²SCAN single point, 2 runs (9 atoms): 8 s (4×4×4 k-mesh) and 14 s (200 k-points) on 4 vCPUs (AMD EPYC).", "Our DFT code, r²SCAN single point with band energies, 3 runs (9 atoms, 4×4×4 k-mesh): from 30 s (bands at 30 k-points) to 37 s (bands at 49 k-points) on 4 vCPUs (Intel Xeon), summing to 1.7 min.", "Our DFT code, HSE06 single point with band energies (9 atoms, 4×4×4 k-mesh, bands at 3 k-points): 92 s on 16 vCPUs (AMD EPYC).", "Our DFT code, r²SCAN single point with band energies (9 atoms, 98 k-points, bands at 4 k-points): 6 s on 4 vCPUs (AMD EPYC).", "Our DFT code, r²SCAN DFPT Γ-point phonons, permittivity and Born charges with their ground state (9 atoms, 81 k-points, further k-points of its own for the field's response): 22 s on 16 vCPUs (AMD EPYC).", "pydefect, finite-size charge corrections, 65 runs: 2 to 4 s each on 4 vCPUs, summing to 2.4 min.", "Its runs, timed or not, include those on the perfect crystal, and the semilocal search for the defect's structures."]}}